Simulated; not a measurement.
{"material": "amorphous Sc₂Ti₂O₇ on Si", "family": "amorphous insulators on silicon, germanium and other cubic channels", "design": {"channel": "Si", "host": "Ti", "guest": "Sc", "share": 0.5, "nitrogen": 0}, "what": "one cell of amorphous Sc₂Ti₂O₇", "formula": "Sc20Ti20O70", "method": "Quenched from the melt with the learned potential PET-MAD, which also gave the vibrations, and relaxed with its cell in r²SCAN (our DFT code). The gap with vibrations is from one snapshot, so its difference from the gap at rest is noisy. A gap is at Γ. It passes over one filled level for every 20 anions, and up to as many empty ones that are spread over fewer than ten atoms. The optical permittivity is from r²SCAN in VASP.", "check_against_measurements": {"summary": "This method failed its check, against internal photoemission from one group on 12 channels and photoemission from seven groups on silicon. Between channels, a change in the insulator's conduction edge over the channel's valence edge was 0.68 eV off (root mean square), where 0.5 was allowed and predicting no change gives 0.70. A change of insulator was 0.69 eV off for electrons, against 0.64, and 0.87 for holes, against 0.92. Without silica, both were about twice as far off as predicting no change. Against internal photoemission, the conduction edges of insulators other than silica lay 0.5 eV too low on silicon, on average, and 0.5 eV too high on germanium. Barriers for holes were 0.7 eV too high on average, and Al₂O₃'s and HfO₂'s on silicon 0.9 to 2.3 eV too high. Nine of the alloy channels weren't compared, SiGe among them. The channel's gap, which the barrier for electrons subtracts, is unchecked, as are the density, the permittivity and the bonds.", "properties": {}}, "caveats": ["By our own rule, a cell is partly crystallised if its cations' strongest Bragg peak is over half a perfect crystal's. Glassy ones have 0.15 to 0.4 of it, and some lie between.", "The hybrid's gaps of these glasses can miss those of real films by about 2 eV either way. Silica's is 9.9 eV against a measured 8.9 (Afanas'ev and Stesmans, 2000)."], "quench_ps": 14.1, "partly_crystallised": false, "density_g_cm3": 3.386, "optical_permittivity_zz": 4.167, "gap_ev": {"r2scan": 3.385, "hse06": 4.586, "dielectric_dependent_pbe0": 5.259, "dielectric_dependent_pbe0_with_vibrations": 5.293}, "cations": {"Sc": {"anions_around": 6.3, "median_bond_angstrom": 2.143}, "Ti": {"anions_around": 5.2, "median_bond_angstrom": 1.912}}, "largest_force_left_ev_angstrom": 0.162, "structure_from_learned_potential": {"lattice_angstrom": [[11.557, 0.0, 0.0], [0.0, 11.557, 0.0], [0.0, 0.0, 11.557]], "sites_fractional": [["O", 0.6078, 0.0922, 0.5374], ["Ti", 0.674, 0.6135, 0.9539], ["O", 0.7266, 0.4875, 0.2006], ["O", 0.7056, 0.8948, 0.424], ["O", 0.5055, 0.2358, 0.7284], ["Ti", 0.5443, 0.4552, 0.4149], ["Ti", 0.862, 0.4961, 0.0815], ["Ti", 0.8163, 0.2994, 0.9213], ["Ti", 0.3616, 0.2038, 0.0202], ["O", 0.5412, 0.7473, 0.2402], ["Sc", 0.4759, 0.2293, 0.3112], ["O", 0.2221, 0.4434, 0.8802], ["O", 0.7273, 0.4632, 0.9801], ["O", 0.2096, 0.2211, 0.0685], ["O", 0.841, 0.6381, 0.3665], ["O", 0.3044, 0.3032, 0.3245], ["Sc", 0.3275, 0.326, 0.744], ["O", 0.3457, 0.6228, 0.0048], ["O", 0.3431, 0.8969, 0.2766], ["O", 0.4569, 0.8392, 0.0459], ["Sc", 0.7871, 0.5159, 0.4899], ["Sc", 0.7797, 0.9884, 0.2622], ["Sc", 0.6175, 0.3924, 0.7335], ["O", 0.4232, 0.3551, 0.0246], ["O", 0.6406, 0.5687, 0.8068], ["O", 0.5853, 0.0059, 0.84], ["O", 0.9798, 0.8007, 0.5703], ["Sc", 0.6485, 0.1044, 0.9752], ["O", 0.3394, 0.6496, 0.2368], ["O", 0.7812, 0.8169, 0.2078], ["Ti", 0.5733, 0.9851, 0.4391], ["Sc", 0.8535, 0.8029, 0.4464], ["O", 0.1414, 0.8942, 0.3987], ["O", 0.505, 0.3042, 0.4724], ["O", 0.7378, 0.9922, 0.0763], ["Ti", 0.4584, 0.1831, 0.5701], ["O", 0.8439, 0.1997, 0.3399], ["Sc", 0.6286, 0.6577, 0.6585], ["O", 0.3034, 0.6722, 0.72], ["O", 0.5867, 0.0294, 0.2767], ["Sc", 0.2978, 0.9708, 0.4355], ["O", 0.6319, 0.2643, 0.2146], ["O", 0.7752, 0.3407, 0.7822], ["O", 0.3751, 0.143, 0.1857], ["Ti", 0.2208, 0.2066, 0.2369], ["Sc", 0.2059, 0.7744, 0.2749], ["Sc", 0.9122, 0.0568, 0.0051], ["Sc", 0.0939, 0.445, 0.54], ["O", 0.9193, 0.9362, 0.361], ["O", 0.0036, 0.644, 0.7932], ["O", 0.1097, 0.6312, 0.5982], ["Ti", 0.9816, 0.2766, 0.3686], ["O", 0.4555, 0.8768, 0.4846], ["Sc", 0.4537, 0.9757, 0.1721], ["Ti", 0.0473, 0.9745, 0.2704], ["O", 0.2197, 0.4521, 0.1361], ["O", 0.6651, 0.7835, 0.9471], ["O", 0.7881, 0.6835, 0.5945], ["O", 0.8682, 0.3378, 0.139], ["O", 0.0745, 0.2804, 0.2374], ["O", 0.6071, 0.6068, 0.3976], ["O", 0.6543, 0.2738, 0.9847], ["O", 0.9115, 0.4209, 0.3681], ["Ti", 0.4447, 0.6966, 0.1182], ["Sc", 0.1654, 0.5835, 0.7733], ["O", 0.3261, 0.1839, 0.8624], ["O", 0.4426, 0.462, 0.7163], ["O", 0.472, 0.6792, 0.5795], ["O", 0.9331, 0.5055, 0.5878], ["O", 0.4173, 0.0993, 0.4226], ["Ti", 0.9949, 0.5688, 0.3183], ["O", 0.1675, 0.0852, 0.317], ["Sc", 0.5968, 0.3994, 0.0973], ["Ti", 0.1429, 0.78, 0.5185], ["O", 0.487, 0.4256, 0.2694], ["O", 0.9395, 0.0505, 0.1763], ["Ti", 0.7648, 0.3267, 0.273], ["O", 0.3826, 0.9204, 0.8343], ["O", 0.2342, 0.8823, 0.596], ["O", 0.5611, 0.5895, 0.0665], ["O", 0.0523, 0.2807, 0.5022], ["Ti", 0.3036, 0.4743, 0.0102], ["O", 0.9127, 0.8838, 0.9745], ["O", 0.315, 0.2364, 0.6048], ["Sc", 0.0501, 0.3265, 0.0641], ["O", 0.943, 0.4335, 0.9623], ["Ti", 0.5274, 0.8648, 0.8862], ["O", 0.6969, 0.3909, 0.4043], ["O", 0.1064, 0.8729, 0.1744], ["O", 0.9777, 0.215, 0.9657], ["O", 0.3903, 0.5174, 0.4572], ["O", 0.273, 0.7188, 0.4411], ["Ti", 0.4347, 0.0724, 0.7997], ["Sc", 0.6969, 0.6591, 0.2511], ["Ti", 0.9523, 0.6576, 0.6503], ["Sc", 0.4461, 0.7116, 0.3968], ["O", 0.2279, 0.4576, 0.6538], ["Sc", 0.2925, 0.4782, 0.302], ["O", 0.1327, 0.491, 0.3778], ["O", 0.6405, 0.4879, 0.5929], ["O", 0.0577, 0.7041, 0.3562], ["O", 0.4146, 0.032, 0.6537], ["O", 0.5428, 0.7863, 0.7546], ["Ti", 0.7926, 0.8293, 0.0457], ["Sc", 0.3909, 0.8331, 0.6615], ["O", 0.7971, 0.1352, 0.8996], ["O", 0.8044, 0.656, 0.0498], ["Ti", 0.3673, 0.5592, 0.6208], ["O", 0.4684, 0.0827, 0.0069], ["O", 0.9899, 0.5523, 0.1664]]}, "structure_after_r2scan": {"lattice_angstrom": [[11.506, -0.153, 0.713], [-0.153, 11.416, 0.26], [0.713, 0.26, 11.165]], "sites_fractional": [["O", 0.6021, 0.1005, 0.5241], ["Ti", 0.706, 0.63, 0.9135], ["O", 0.7468, 0.4803, 0.1807], ["O", 0.7104, 0.9028, 0.413], ["O", 0.5197, 0.2128, 0.7253], ["Ti", 0.5349, 0.4527, 0.4247], ["Ti", 0.881, 0.503, 0.0537], ["Ti", 0.8112, 0.344, 0.8664], ["Ti", 0.3844, 0.2143, 0.0326], ["O", 0.5529, 0.7561, 0.2529], ["Sc", 0.4847, 0.23, 0.3183], ["O", 0.1948, 0.4346, 0.9293], ["O", 0.7466, 0.4754, 0.9608], ["O", 0.2299, 0.2362, 0.087], ["O", 0.8466, 0.6201, 0.3336], ["O", 0.2964, 0.3044, 0.3549], ["Sc", 0.2281, 0.2879, 0.7982], ["O", 0.3802, 0.6308, 0.0126], ["O", 0.3561, 0.8951, 0.3006], ["O", 0.4826, 0.8492, 0.0578], ["Sc", 0.77, 0.5021, 0.473], ["Sc", 0.7899, 0.0041, 0.2524], ["Sc", 0.5829, 0.3777, 0.7548], ["O", 0.4397, 0.3711, 0.0186], ["O", 0.6, 0.5573, 0.8269], ["O", 0.6142, 0.0146, 0.8363], ["O", 0.9584, 0.7823, 0.5401], ["Sc", 0.6786, 0.1224, 0.9599], ["O", 0.3524, 0.6539, 0.2594], ["O", 0.7978, 0.8228, 0.1978], ["Ti", 0.5728, 0.9847, 0.4415], ["Sc", 0.8483, 0.7912, 0.4077], ["O", 0.1383, 0.879, 0.418], ["O", 0.4813, 0.3025, 0.4839], ["O", 0.7694, 0.0118, 0.0627], ["Ti", 0.4341, 0.1765, 0.587], ["O", 0.8281, 0.1792, 0.3152], ["Sc", 0.6079, 0.6441, 0.661], ["O", 0.2656, 0.6354, 0.7637], ["O", 0.5911, 0.0407, 0.2746], ["Sc", 0.2878, 0.968, 0.4544], ["O", 0.6393, 0.2647, 0.1792], ["O", 0.7716, 0.3724, 0.7261], ["O", 0.3832, 0.1524, 0.2001], ["Ti", 0.2248, 0.2172, 0.2594], ["Sc", 0.2158, 0.7772, 0.2873], ["Sc", 0.9581, 0.0838, 0.9724], ["Sc", 0.0636, 0.4181, 0.5501], ["O", 0.928, 0.9405, 0.3375], ["O", 0.814, 0.6669, 0.7849], ["O", 0.0553, 0.6557, 0.6819], ["Ti", 0.9576, 0.2557, 0.3718], ["O", 0.4506, 0.8691, 0.504], ["Sc", 0.4669, 0.9823, 0.1779], ["Ti", 0.068, 0.9867, 0.2517], ["O", 0.2497, 0.4624, 0.1575], ["O", 0.6909, 0.7987, 0.945], ["O", 0.7609, 0.6722, 0.5541], ["O", 0.8866, 0.3298, 0.101], ["O", 0.0741, 0.2816, 0.2476], ["O", 0.6097, 0.6004, 0.3937], ["O", 0.6469, 0.2965, 0.9245], ["O", 0.8976, 0.3995, 0.3538], ["Ti", 0.4696, 0.7008, 0.1301], ["Sc", 0.1112, 0.5488, 0.8121], ["O", 0.3369, 0.1748, 0.887], ["O", 0.3973, 0.4286, 0.7514], ["O", 0.4477, 0.6674, 0.6092], ["O", 0.92, 0.514, 0.5621], ["O", 0.4074, 0.0984, 0.4387], ["Ti", 0.0034, 0.5527, 0.2933], ["O", 0.1662, 0.0841, 0.338], ["Sc", 0.6006, 0.4159, 0.0855], ["Ti", 0.133, 0.7754, 0.5566], ["O", 0.4903, 0.4235, 0.2703], ["O", 0.9898, 0.0714, 0.1427], ["Ti", 0.7675, 0.3205, 0.2462], ["O", 0.4037, 0.9122, 0.863], ["O", 0.2276, 0.8756, 0.6244], ["O", 0.5948, 0.6048, 0.0829], ["O", 0.0087, 0.2609, 0.5148], ["Ti", 0.3201, 0.4866, 0.0119], ["O", 0.9469, 0.9086, 0.9475], ["O", 0.2888, 0.2158, 0.6489], ["Sc", 0.0757, 0.3283, 0.0566], ["O", 0.9578, 0.4565, 0.8996], ["Ti", 0.554, 0.8678, 0.8848], ["O", 0.6815, 0.3745, 0.3863], ["O", 0.1581, 0.8916, 0.1682], ["O", 0.0822, 0.2203, 0.9144], ["O", 0.3817, 0.5149, 0.4763], ["O", 0.2469, 0.6975, 0.472], ["Ti", 0.4547, 0.0747, 0.8162], ["Sc", 0.7036, 0.657, 0.2256], ["Ti", 0.9013, 0.6565, 0.6381], ["Sc", 0.442, 0.709, 0.4152], ["O", 0.1731, 0.4389, 0.6828], ["Sc", 0.2972, 0.4816, 0.3244], ["O", 0.1204, 0.4863, 0.3881], ["O", 0.6104, 0.4746, 0.5936], ["O", 0.0597, 0.6933, 0.2945], ["O", 0.4133, 0.0223, 0.6756], ["O", 0.5596, 0.7929, 0.7463], ["Ti", 0.8203, 0.8433, 0.0293], ["Sc", 0.3888, 0.8348, 0.6904], ["O", 0.8412, 0.1843, 0.8889], ["O", 0.8332, 0.6638, 0.0377], ["Ti", 0.339, 0.5368, 0.6575], ["O", 0.4958, 0.096, 0.0109], ["O", 0.0151, 0.5176, 0.1314]]}, "run_times": ["r²SCAN and HSE06 on the channel's crystal in our DFT code (8 atoms): 26 s on 16 vCPUs (Intel Xeon).", "melt, quench and vibrations of the glass with PET-MAD, 6 runs (110 atoms): 2,311 to 3,301 s each on 4 vCPUs (AMD EPYC).", "r²SCAN relaxation of the glass in our DFT code, 6 runs (110 atoms): 186 to 826 s each on 16 vCPUs (AMD EPYC, Intel Xeon).", "levels of the glass in our DFT code, once with HSE06 and twice with dielectric-dependent PBE0, 6 runs (110 atoms): 238 to 871 s each on 16 vCPUs (AMD EPYC, Intel Xeon).", "melt and quench of the insulator on the channel with PET-MAD, 10 runs (225 atoms): 1,174 to 2,610 s each on 16 vCPUs (AMD EPYC).", "r²SCAN relaxation of the stack in our DFT code, 10 runs (225 atoms): 157 to 649 s each on 16 vCPUs (AMD EPYC, Intel Xeon)."]}